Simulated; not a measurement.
{"formula": "ScRhCl6", "space_group": "C2", "property": "refractive index and optical absorption", "method": {"name": "r²SCAN+rVV10 by independent particles, moved to HSE06's gap, without excitons, local fields, phonons or spin–orbit coupling", "program": "dft", "known_error": "In our tests on 54 crystals with direct gaps over 1.2 eV, it missed the refractive index measured below the gap by 3% on average, while Abbe numbers were about a quarter too high, and absorption near the edge was often only half the measured."}, "notes": ["Local fields would lower the index and the absorption most for light polarised perpendicular to its layers. In our tests on four layered semiconductors, that index less the one within the layers was 0.2 to 0.6 too high, so a large birefringence may be half the real one, and a small one many times too small or of the wrong sign.", "If this gap lies between the filled and the empty d levels of Rh, excitations within that shell can absorb light far below it.", "The onsets share the error of HSE06's gap. In our tests on 13 compounds of Ru, Rh or Os without moments, to which it gave under 2.3 eV, HSE06's gap was always wider than the measured one, by 0.35 eV on average.", "Coordinates of k are in the reciprocal axes of the conventional cell.", "The remaining notes are on the crystal's structure and ground state.", "In our tests on compounds of Rh, Ir, Pd, Pt or Au with oxygen or a halogen, the gap in r²SCAN+rVV10 was typically 30 to 50% narrower than HSE06's, which may itself be too wide."], "structure": {"cell": {"a": 6.094, "b": 10.53, "c": 6.165, "beta": 108.77}, "sites": [["Sc", "2a", 0, 0, 0], ["Rh", "2a", 0, 0.333, 0], ["Cl", "4c", 0.2278, 0.1749, 0.239], ["Cl", "4c", 0.2372, 0.336, 0.7651], ["Cl", "4c", 0.238, 0.4883, 0.2368]], "relaxed_in": "r²SCAN+rVV10", "starting_structure": "a calculated one from the Open Quantum Materials Database"}, "values": {"refractive_index_at_long_wavelengths": 2.03, "electronic_permittivity": 4.13, "refractive_index_at_589_nm": 2.11, "refractive_index_at_589_nm_by_polarisation": {"perpendicular to the ab plane": 2.05, "along a": 2.13, "along b": 2.14}, "birefringence_at_long_wavelengths": 0.072, "birefringence_at_589_nm": 0.089, "abbe_number": 18, "onset_of_direct_absorption_at_1_per_μm_eV": 3.57, "onset_above_band_gap_eV": 0.16, "onset_of_direct_absorption_at_10_per_μm_eV": 3.7, "direct_absorption_at_589_nm_per_μm": 0, "efficiency_of_an_ideal_solar_cell_0.5_μm_thick_by_direct_absorption_percent": 1.0}, "ground_state": {"method": "r²SCAN+rVV10", "program": "dft", "energy_above_hull_meV_per_atom": 17, "magnetic_order": "none"}, "notes_on_the_results": {"notes": ["Every transition is moved up by 1.34 eV, which makes the least direct gap 3.49 eV, as in HSE06. The band gap in HSE06 is 3.42 eV, and without phonons nothing is absorbed between the two.", "The transition across r²SCAN+rVV10's least direct gap, at the zone-boundary point k = (0.5, 0.5, 0), is forbidden or nearly so: its Kane energy 2|p|²/m is under 0.01 eV. The first transition at that point whose mean Kane energy is 1 eV or more lies 1.63 eV higher.", "The polarisations' onsets lie close together: their spread, from where one reaches 1 per μm to where all do, is 0.06 eV.", "Up to 10 eV, the mean ε₂, smoothed by 0.1 eV, has 5 peaks, of which the lowest in energy and the most prominent are 2.0 at 3.8 eV, 5.1 at 5.0 eV, 6.8 at 6.9 eV and 3.4 at 7.7 eV."]}, "run_times": {"this_property": ["HSE06 single point with band energies (8 atoms, 63 k-points, bands at 9 k-points): 31 s on 16 vCPUs (Intel Xeon).", "r²SCAN+rVV10 single point with independent-particle optics (8 atoms, 100 k-points, 81 bands, k·p interpolation between the k-points): 28 s on 4 vCPUs (AMD EPYC).", "r²SCAN+rVV10 single point with independent-particle optics (8 atoms, 100 k-points, 1 k-point for the optics, 25 empty bands): 18 s on 4 vCPUs (AMD EPYC).", "Together these used 11 vCPU-minutes."]}}